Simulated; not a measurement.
{"material": "Pm-3m VIr₃(100) on Pa-3 PdAs₂(100)", "family": "joints between two conductors", "design": {"substrate": "PdAs2", "film": "VIr3", "fit": 1}, "method": "One abrupt interface between two stoichiometric slabs in vacuum, at 0 K, with the film strained to the substrate. Each crystal was relaxed beforehand in r²SCAN+rVV10 in VASP. The learned potential PET-MAD ranked its faces and endings, and with D3 chose the arrangement, and but for a ferromagnet set the film's thinning and inner displacements and each slab's far face, which DFT holds as they are. r²SCAN+rVV10 in our DFT code (PAW, 480 eV, dipole correction) relaxed up to 6 Å on each side of the interface, and the same atoms of each slab alone, for up to three pairs of endings. The values are those of the pair with the highest work of separation less what its two cuts cost in the potential.", "check_against_measurements": {"summary": "The works were compared with published values for 30 pairs. The 6 pairs of solid elements, whose values rest on estimated surface energies, were 0.27 J/m² off (root mean square), but the 24 of a metal on a carbide, nitride or boride, mostly measured as liquid drops and then raised by 28% (the median by which the solid metals' calculated surface energies exceed their liquids' measured surface tensions), were 1.3 J/m² too high on average, and their differences hardly beat predicting none (1.15 against 1.26 J/m²). The work functions of 41 faces, nearly all of elements, were 0.31 eV off, and 0.11 eV too low on average. Works between other compounds, and the distance, are unchecked. About a fifth of the library was added after this comparison: most of its magnets, ordered alloys and semimetals, every crystal of over 24 atoms, and those with Pr, Nd or a noble gas.", "properties": {"work of separation": {"bar": "missed, with an error in a change of 1.18 J/m², against a bar of 0.45 and 1.44 for predicting no change", "least_change_taken_as_resolved": "1.45 J/m²"}, "contact potential": {"bar": "missed, with an error in a change of 0.41 eV, against a bar of 0.30 and 0.82 for predicting no change", "least_change_taken_as_resolved": "0.45 eV"}}}, "known_limit": "Where a line on other endings gives only their values, their warnings weren't printed. Such an ending may have a field, charge in its bands, next to no gap or rearranged atoms, as about half of those in a test of junctions did.", "warnings": ["Nothing tests whether the two crystals would react, or whether this interface could be grown. Other faces, endings or oxygen contents can give very different values."], "substrate": {"formula": "PdAs2", "space_group": "Pa-3", "lattice_lengths_A": [6.01, 6.01, 6.01], "face": "(100)", "cells_in_the_ending": 1, "outer_planes_before_relaxing": "As₂, Pd₂ at 0.7 Å, As₂ at 1.4 Å", "bare_work_function_eV": 5.09}, "film": {"formula": "VIr3", "space_group": "Pm-3m", "lattice_lengths_A": [3.8, 3.8, 3.8], "face": "(100)", "cells_in_the_ending": 1, "outer_planes_before_relaxing": "VIr, Ir₂ at 1.9 Å", "bare_work_function_eV": 5.25}, "fit": "5 cells of VIr₃(100) on 2 of PdAs₂(100), with [02-1] along [011], in 72.2 Å² and 128 atoms; the film is strained by +0.0% and +0.0% in the plane and +0.1% along its normal", "values": {"work_of_separation_J_per_m2": 3.64, "shortest_distance_across_A": 2.4, "contact_potential_eV": 0.15}, "standard_errors": {}, "definitions": {"work_of_separation_J_per_m2": "The energy to part the interface into two relaxed slabs, with the film still strained.", "shortest_distance_across_A": "The shortest distance between an atom of the substrate and one of the film.", "contact_potential_eV": "The film's work function less the substrate's, on the bare faces that join."}, "search": ["the learned potential PET-MAD, with D3's dispersion, relaxed 32 placings of 2 pairs of endings, and has a work of separation of 3.79 J/m² for this one", "PdAs₂ ends, before relaxing and in one cell of its face, in As₂, Pd₂ at 0.7 Å, As₂ at 1.4 Å", "VIr₃ ends, before relaxing and in one cell of its face, in VIr, Ir₂ at 1.9 Å"], "other_endings": ["in the same DFT with VIr₃ ending in Ir₂, VIr at 1.9 Å, which ranks 0.38 J/m² behind: contact potential +0.09 eV and work of separation 3.27 J/m²"], "bonding": "shortest distance across 2.40 Å (Ir–As, the film's atom first); contacts within 1.17 times their covalent radii and 0.7 Å of both atoms' shortest: Ir–As 11.1 per nm² at 2.40–2.96 Å, V–As 11.1 per nm² at 2.47–2.92 Å, V–Pd 5.5 per nm² at 2.69–3.21 Å, Ir–Pd 6.9 per nm² at 2.71–3.14 Å", "structure": {"cell_A": [[6.01, 6.01, 0.0], [-6.01, 6.01, 0.0], [0.0, 0.0, 38.4]], "symbols": "As As Pd Pd As As As As Pd Pd As As As As Pd Pd As As As As Pd Pd As As As As Pd Pd As As As As Pd Pd As As As As Pd Pd As As As As Pd Pd As As Ir Ir V Ir Ir Ir V Ir Ir Ir V Ir Ir Ir V Ir Ir Ir V Ir Ir Ir V Ir Ir Ir V Ir Ir Ir V Ir Ir Ir V Ir Ir Ir V Ir Ir Ir V Ir Ir Ir V Ir Ir Ir V Ir Ir Ir V Ir Ir Ir V Ir Ir Ir V Ir Ir Ir V Ir Ir Ir V Ir Ir Ir V Ir Ir Ir V Ir", "substrate_atoms": 48, "positions_from_the_learned_potential_A": [[3.78, 3.87, 6.53], [-0.78, 6.88, 6.53], [-0.05, 3.07, 7.28], [-2.96, 6.07, 7.28], [2.32, 2.39, 7.76], [0.68, 5.4, 7.76], [3.71, 5.3, 9.52], [-0.71, 8.31, 9.51], [-6.0, 6.0, 10.19], [3.0, 3.0, 10.18], [-3.71, 6.71, 10.87], [0.71, 3.71, 10.87], [-2.29, 9.72, 12.47], [-0.7, 6.69, 12.52], [0.0, 2.99, 13.19], [-3.01, 6.0, 13.2], [-3.69, 8.31, 13.81], [0.68, 5.29, 13.94], [3.69, 5.26, 15.46], [-0.75, 8.25, 15.46], [5.85, 6.02, 16.33], [-3.0, 9.0, 16.05], [-3.85, 6.78, 16.92], [0.68, 3.62, 16.99], [-2.23, 3.87, 6.53], [-0.78, 0.87, 6.53], [-0.05, 9.08, 7.28], [3.05, 6.07, 7.28], [2.32, 8.4, 7.76], [-5.33, 5.4, 7.76], [-2.3, 5.3, 9.52], [-0.71, 2.3, 9.51], [0.01, 6.0, 10.19], [3.0, 9.01, 10.18], [2.3, 6.71, 10.87], [0.71, 9.72, 10.87], [-2.3, 3.71, 12.49], [5.33, 6.68, 12.53], [0.01, 9.0, 13.19], [3.01, 6.01, 13.17], [2.32, 8.31, 13.86], [0.68, 11.29, 13.97], [-2.32, 5.31, 15.58], [-0.73, 2.25, 15.49], [-0.06, 6.01, 16.31], [-2.97, 3.01, 16.17], [2.26, 6.73, 16.82], [0.69, 9.51, 17.04], [-4.17, 7.01, 31.87], [5.44, 5.81, 31.87], [0.04, 1.6, 30.15], [-4.78, 5.21, 30.09], [-4.17, 7.01, 28.16], [5.44, 5.81, 28.16], [0.03, 1.6, 26.29], [-4.78, 5.21, 26.29], [-4.18, 7.01, 24.39], [5.44, 5.81, 24.39], [0.04, 1.6, 22.55], [-4.76, 5.2, 22.49], [-4.18, 7.01, 20.57], [5.45, 5.79, 20.6], [-0.01, 1.56, 18.81], [-4.8, 5.24, 18.71], [-0.56, 5.8, 31.87], [-2.97, 4.61, 31.87], [-2.37, 6.41, 30.15], [-1.17, 4.0, 30.09], [-0.57, 5.81, 28.16], [-2.97, 4.6, 28.16], [-2.37, 6.41, 26.29], [-1.17, 4.0, 26.29], [-0.57, 5.81, 24.39], [-2.97, 4.6, 24.39], [-2.37, 6.41, 22.56], [-1.18, 4.0, 22.48], [-0.55, 5.79, 20.56], [-2.98, 4.61, 20.55], [-2.29, 6.38, 18.8], [-1.2, 3.99, 18.61], [0.64, 9.41, 31.87], [-1.77, 8.21, 31.87], [-1.16, 10.01, 30.15], [0.03, 7.61, 30.09], [0.63, 9.41, 28.16], [-1.77, 8.21, 28.16], [-1.17, 10.01, 26.29], [0.03, 7.61, 26.29], [0.63, 9.41, 24.39], [-1.77, 8.21, 24.39], [-1.16, 10.01, 22.56], [0.03, 7.6, 22.47], [0.62, 9.42, 20.56], [-1.77, 8.21, 20.53], [-1.24, 10.02, 18.75], [0.05, 7.64, 18.67], [-1.76, 2.2, 31.87], [1.84, 7.01, 31.87], [2.44, 8.81, 30.15], [3.64, 6.41, 30.09], [-1.77, 2.2, 28.16], [1.83, 7.01, 28.16], [2.44, 8.81, 26.29], [3.64, 6.41, 26.29], [-1.77, 2.2, 24.39], [1.83, 7.01, 24.39], [2.43, 8.82, 22.56], [3.63, 6.41, 22.48], [-1.76, 2.21, 20.56], [1.84, 7.02, 20.57], [2.48, 8.8, 18.83], [3.69, 6.38, 18.71], [3.04, 4.6, 31.87], [0.64, 3.41, 31.87], [1.24, 5.2, 30.15], [2.43, 2.8, 30.09], [3.04, 4.61, 28.16], [0.63, 3.4, 28.16], [1.23, 5.21, 26.29], [2.44, 2.8, 26.29], [3.04, 4.61, 24.39], [0.63, 3.4, 24.39], [1.24, 5.2, 22.55], [2.44, 2.81, 22.47], [3.03, 4.59, 20.56], [0.62, 3.4, 20.55], [1.24, 5.27, 18.83], [2.39, 2.78, 18.67]], "relaxed_positions_A": [[3.78, 3.87, 6.53], [-0.78, 6.88, 6.53], [-0.05, 3.07, 7.28], [-2.96, 6.07, 7.28], [2.32, 2.39, 7.76], [0.68, 5.4, 7.76], [3.71, 5.3, 9.52], [-0.71, 8.31, 9.51], [-6.0, 6.0, 10.19], [3.0, 3.0, 10.18], [-3.71, 6.71, 10.87], [0.71, 3.71, 10.87], [-2.31, 9.69, 12.48], [-0.7, 6.67, 12.51], [-0.01, 2.96, 13.17], [-3.01, 5.97, 13.18], [-3.71, 8.26, 13.8], [0.65, 5.26, 13.94], [3.63, 5.26, 15.46], [-0.75, 8.22, 15.44], [5.78, 5.99, 16.38], [-2.98, 8.98, 16.03], [-3.86, 6.78, 16.95], [0.7, 3.58, 16.99], [-2.23, 3.87, 6.53], [-0.78, 0.87, 6.53], [-0.05, 9.08, 7.28], [3.05, 6.07, 7.28], [2.32, 8.4, 7.76], [-5.33, 5.4, 7.76], [-2.3, 5.3, 9.52], [-0.71, 2.3, 9.51], [0.01, 6.0, 10.19], [3.0, 9.01, 10.18], [2.3, 6.71, 10.87], [0.71, 9.72, 10.87], [-2.31, 3.68, 12.5], [5.33, 6.65, 12.52], [-0.0, 8.97, 13.18], [3.0, 5.98, 13.17], [2.32, 8.28, 13.86], [0.66, 11.25, 13.97], [-2.38, 5.31, 15.54], [-0.72, 2.23, 15.49], [-0.14, 5.98, 16.37], [-2.94, 3.01, 16.18], [2.24, 6.74, 16.86], [0.67, 9.5, 17.03], [-4.14, 7.01, 31.86], [5.47, 5.81, 31.86], [0.06, 1.6, 30.14], [-4.75, 5.21, 30.08], [-4.15, 7.01, 28.15], [5.47, 5.81, 28.15], [0.06, 1.6, 26.28], [-4.75, 5.21, 26.28], [-4.15, 7.01, 24.38], [5.47, 5.8, 24.37], [0.06, 1.59, 22.54], [-4.74, 5.2, 22.48], [-4.16, 7.01, 20.57], [5.47, 5.79, 20.59], [0.02, 1.56, 18.78], [-4.77, 5.23, 18.72], [-0.54, 5.8, 31.86], [-2.95, 4.61, 31.86], [-2.34, 6.41, 30.14], [-1.15, 4.0, 30.08], [-0.54, 5.81, 28.15], [-2.95, 4.6, 28.15], [-2.35, 6.41, 26.28], [-1.14, 4.0, 26.28], [-0.54, 5.81, 24.38], [-2.95, 4.6, 24.37], [-2.35, 6.41, 22.55], [-1.15, 4.0, 22.47], [-0.52, 5.79, 20.55], [-2.95, 4.61, 20.53], [-2.27, 6.39, 18.79], [-1.18, 4.02, 18.58], [0.66, 9.41, 31.86], [-1.74, 8.21, 31.86], [-1.14, 10.01, 30.14], [0.06, 7.61, 30.08], [0.66, 9.41, 28.15], [-1.75, 8.21, 28.15], [-1.15, 10.01, 26.28], [0.06, 7.61, 26.28], [0.66, 9.41, 24.38], [-1.75, 8.21, 24.37], [-1.14, 10.02, 22.55], [0.05, 7.6, 22.47], [0.65, 9.41, 20.56], [-1.75, 8.21, 20.51], [-1.23, 10.03, 18.71], [0.08, 7.63, 18.68], [-1.74, 2.2, 31.86], [1.86, 7.01, 31.86], [2.47, 8.81, 30.14], [3.66, 6.41, 30.08], [-1.75, 2.2, 28.15], [1.86, 7.01, 28.15], [2.46, 8.81, 26.28], [3.66, 6.41, 26.28], [-1.75, 2.2, 24.38], [1.86, 7.01, 24.37], [2.45, 8.82, 22.54], [3.66, 6.41, 22.47], [-1.73, 2.21, 20.52], [1.87, 7.02, 20.55], [2.49, 8.8, 18.79], [3.71, 6.37, 18.72], [3.07, 4.6, 31.86], [0.66, 3.4, 31.86], [1.26, 5.2, 30.14], [2.46, 2.8, 30.08], [3.06, 4.6, 28.15], [0.66, 3.4, 28.15], [1.26, 5.2, 26.28], [2.46, 2.8, 26.28], [3.06, 4.61, 24.38], [0.66, 3.4, 24.37], [1.25, 5.2, 22.54], [2.46, 2.81, 22.47], [3.05, 4.59, 20.55], [0.64, 3.39, 20.55], [1.26, 5.26, 18.83], [2.42, 2.77, 18.67]], "largest_force_eV_per_A": 0.021}, "run_times": ["structure search with the learned potential PET-MAD and D3 (128 atoms): 268 s on 16 vCPUs (AMD EPYC).", "r²SCAN+rVV10 relaxation of a slab in our DFT code, 5 runs (48 to 128 atoms): 43 to 310 s each on 16 vCPUs (AMD EPYC).", "r²SCAN+rVV10 single point of a slab in our DFT code, 5 runs (48 to 128 atoms): 37 to 371 s each on 16 vCPUs (AMD EPYC, Intel Xeon)."]}